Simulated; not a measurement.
{"formula": "V2FePd", "space_group": "P4/mmm", "property": "optical response and colour of a metal", "method": {"name": "r²SCAN", "program": "dft", "known_error": "In our tests on 21 metals, its reflectance near 633 nm missed the measured one by 4 percentage points in the median, but by 19 to 28 in copper, TiN and AuAl₂, and in an earlier test by 38 in VN."}, "notes": ["The spectrum is that of independent particles, without local fields or spin–orbit coupling. The free electrons' damping isn't calculated, but taken as 0.1 eV. The transitions between bands are smeared by 0.1 eV, and their lifetimes, which would smooth peaks and dips, are left out.", "A reflectance is a flat surface's at normal incidence, and the colour is that of its mirror reflection in daylight. They and ε are means over polarisations. The film is free-standing and has that mean ε, and the sunlight is AM1.5G. The sphere is far smaller than the wavelength, and a value for a range is a mean over photon energy. The dip is the lowest clear local minimum from 390 to 750 nm, and its place is only rough.", "These are the figures of the magnetic order that is given, and can change much with that order. The plasma energy and colour can be far off if the moments are false.", "The lowest plasmon is taken as the first energy at which ε₁ rises through zero with an ε₂ under 2, or under 5 if that zero is sharp. The strongest peak of energy loss can lie far higher. Over 8 eV ε₁ often grazes zero, so the plasmon can be many eV wide, and another zero could have counted. Its energy hasn't been tested against measurement.", "The remaining notes are on the crystal's structure and ground state.", "r²SCAN puts the magnetic metals Cr, Fe and Co too low in energy beside many of their compounds, so one that has been made can seem unstable, most of all where that element is among its competing phases.", "r²SCAN can give a metal moments that are too large, or that the real one lacks, and can choose the wrong order."], "caution": "The crystal's structure or ground state is in some doubt; see the notes after the results.", "values": {"unscreened_plasma_energy_of_free_electrons_eV": 4.41, "least_unscreened_plasma_energy_over_polarisations_eV": 2.41, "polarisation_of_plasmon_and_onset": "across c", "lowest_plasmon_eV": 11.3, "interband_onset_eV": null, "reflectance_percent": {"450 nm": 62, "550 nm": 60, "633 nm": 63, "650 nm": 64}, "permittivity_at_633_nm": {"ε1": -4.9, "ε2": 29}, "dip_in_reflectance": {"wavelength_nm": 560, "reflectance_percent": 59}, "interband_ε2": {"0.5 eV": 70, "0.75 eV": 74, "1 eV": 58, "1.25 eV": 52, "1.5 eV": 46, "2 eV": 28, "3 eV": 24, "5 eV": 10}, "plasmonic_quality_−ε1/ε2_at_633_nm": 0.17, "colour_CIELAB": {"L*": 82, "a*": 1, "b*": -1, "C*": 2}, "sunlight_absorbed_by_an_opaque_piece_percent": 34, "daylight_through_a_10_nm_film_percent": 14, "width_of_hyperbolic_range_eV": 0.0, "absorption_of_a_small_sphere_in_water_um2_per_um3": {"400 to 700 nm": 9.5, "700 to 1350 nm": 3.0}, "mean_interband_ε2_from_800_to_2500_nm": 60}, "structure": {"cell": {"a": 2.709, "c": 7.026}, "sites": [["V", "2g", 0, 0, 0.2221], ["Fe", "1c", 0.5, 0.5, 0], ["Pd", "1d", 0.5, 0.5, 0.5]], "relaxed_in": "r²SCAN", "starting_structure": "a calculated one from the Alexandria database"}, "ground_state": {"method": "r²SCAN", "program": "dft", "energy_above_hull_meV_per_atom": 135, "magnetic_order": "antiferromagnetic", "kind_of_order_is_decided_in_this_method": false}, "notes_on_the_results": {"notes": ["The free electrons' plasma energy is 4.41 eV (5.1 across c and 2.4 along c). The plasmon is given for light polarised across c, where the crystal conducts best. That polarisation's ε₁ first rises through zero at 1.04 eV, but with an ε₂ of 53 that is too damped to count as a plasmon. The lowest zero that is sharp, or has little loss, is the plasmon at 11.30 eV.", "For light polarised across c, the ε₂ of the transitions between bands is already over 1 at 0.3 eV, the lowest energy that is looked at, so no onset is given. A clear window, in which it stays under 1 just above the plasmon, is looked for only where the plasmon lies under 5 eV.", "At 633 nm, depending on the polarisation, it reflects 64% across c and 59% along c, a contrast of 5 points.", "The absorption of a small sphere of it in water has no strong, clear peak between 0.5 and 5 eV, but rises to 48 μm² per μm³ by 5 eV. The sphere's plasmon needs ε₁ near −3.5 and a small ε₂.", "From 0.3 eV, the lowest energy that is looked at, to 0.92 eV, ε₁ is negative for one polarisation and positive for another, and that is the widest of several such stretches. But to count as hyperbolic it has to be larger in size than ε₂ in both, and no such range is 0.05 eV wide. Within that stretch it comes nearest at 0.41 eV, where ε is −96 + 115i across c and 58 + 70i along c.", "The remaining notes are on the crystal's structure and ground state.", "The magnetic order is undecided, since the lowest states are too close to rank with confidence."]}, "run_times": {"this_property": ["r²SCAN single point with independent-particle optics (8 atoms, 2,304 k-points, 1,152-point k-mesh for the optics, 136 bands, k·p interpolation between the k-points, spin-polarised): 74 s on 16 vCPUs (AMD EPYC)."]}}